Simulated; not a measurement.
{"formula": "ScMnC2", "space_group": "P6_3/mmc", "property": "orbital make-up of the electronic states", "method": {"name": "r²SCAN, with Löwdin's projections of the states", "program": "our DFT code", "known_error": "In our tests on 61 crystals, our DFT code and VASP agreed within 0.05 eV on a centre and 1 point on a share nine times in ten, but another choice of orbitals often changes a share by 10 to 60% of itself, and typically moves a centre by 0.1 eV, or by 0.3 for an early metal's d and 0.7 for a metal's p."}, "notes": ["Our DFT code projects the states on free atoms' orbitals, made orthogonal by Löwdin's method, and our own script averages over energy, so counts and shares are approximate.", "A shell's centre is the mean energy of the middle 80% of its filled states, over all its element's atoms, and its marks are the means around their 10% and 90% points. Its count includes its share of the bonds, so a formally empty shell has one too.", "Energies are from the Fermi level, and states are counted down to −12 eV, or −17 for Sc 3d and C 2p. A shell may have gaps between its marks, so its centre is a mean and needn't be a level. Weight in a distant band can pull a mark far out, and the centre too.", "Densities of states are of both spins, and are converged to about 5%, except beside narrow peaks and in dips. Those at the Fermi level are averaged over about 0.1 eV, so beside a steep edge they take in its tail.", "The rest of the states lies in shells that aren't named, such as most elements' outer s, or in no orbital, as between the atoms. Most metals' empty p shells aren't projected on, so their neighbours' counts and shares take in part of that weight.", "The d shell of Sc is wide enough to take in part of the neighbours' states, so its weight in the filled states and at the Fermi level can be too high.", "The remaining notes are on the crystal's structure and ground state.", "A non-collinear magnetic order, of which none was calculated, may be lower.", "r²SCAN can give a metal moments that are too large, or that the real one lacks, and can choose the wrong order."], "caution": "The crystal's structure or ground state is in some doubt; see the notes after the results.", "structure": {"cell": {"a": 3.336, "c": 8.828}, "sites": [["Sc", "2a", 0, 0, 0], ["Mn", "2c", "1/3", "2/3", 0.25], ["C", "4f", "1/3", "2/3", 0.6658]], "relaxed_in": "r²SCAN", "starting_structure": "a calculated one from the Open Quantum Materials Database"}, "values": {"filled_shells": {"Sc 3d": {"electrons_per_atom": 1.8, "centre_eV": -3.32, "lower_mark_eV": -8.5, "upper_mark_eV": -0.4}, "Mn 3d": {"electrons_per_atom": 5.6, "centre_eV": -2.98, "lower_mark_eV": -6.3, "upper_mark_eV": -0.8}, "C 2p": {"electrons_per_atom": 3.4, "centre_eV": -5.12, "lower_mark_eV": -9.7, "upper_mark_eV": -2.0}}, "states_at_the_fermi_level_per_eV_per_atom": 0.28, "mean_states_per_eV_per_atom_in_ranges_from_the_fermi_level": {"−1.5 to 0 eV": 0.31, "−0.3 to 0 eV": 0.26, "0 to 0.3 eV": 0.32, "0 to 1.5 eV": 0.45}, "shares_at_the_fermi_level_percent": {"Mn 3d": 45, "Sc 3d": 38, "C 2p": 13, "the rest": 4}, "states_at_the_fermi_level_per_eV_per_atom_of_its_element": {"Sc 3d": 0.42, "Mn 3d": 0.5, "C 2p": 0.073}}, "ground_state": {"method": "r²SCAN", "program": "our DFT code", "energy_above_hull_meV_per_atom": 6, "magnetic_order": "antiferromagnetic"}, "notes_on_the_results": {"notes": ["Within 1.5 eV of the Fermi level the density of states, per eV and atom and averaged over about 0.1 eV, is highest (0.74) at the upper end of that range. Within 1.5 eV of the Fermi level it is lowest (0.20) at −1.15 eV.", "The remaining notes are on the crystal's structure and ground state.", "In its magnetic order, a distortion strains the crystal by up to 0.8% and shifts atoms by up to 0.02 Å, which is averaged out in the structure that is given."]}, "run_times": {"this_property": ["Our DFT code, r²SCAN single point with density of states (16 atoms, 264 k-points, 1,920-point k-mesh for the density of states, spin-polarised): 69 s on 16 vCPUs (AMD EPYC)."]}}